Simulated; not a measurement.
{"formula": "Rh3Ir2Pt4", "space_group": "C2/m", "property": "plasma frequency and Fermi velocity", "method": {"name": "r²SCAN", "program": "The DFT code and BoltzTraP2 26.3.1", "known_error": "In our tests on 28 metals, its plasma frequencies missed the measured ones by 13% in the median and were mostly too high, most of all in the magnets Fe and FeSn, at 1.7 and 2.6 times the measured."}, "notes": ["BoltzTraP2 interpolated the bands from 10432 irreducible k-points. The sums over the Fermi surface are at 300 K, without spin–orbit coupling. The plasma frequency is Drude's, unscreened. All electrons are taken to have one mean free path λ, which isn't calculated. Correlations that make electrons heavier are left out."], "caution": "Some of these results are doubtful; see the notes after them.", "structure": {"cell": {"a": 11.603, "b": 3.866, "c": 6.137, "beta": 108.31}, "sites": [["Rh", "2a", 0, 0, 0], ["Rh", "4i", 0.1126, 0, 0.676], ["Ir", "4i", 0.3325, 0, 0.0032], ["Pt", "4i", 0.2223, 0, 0.3281], ["Pt", "4i", 0.4472, 0, 0.6718]], "relaxed_in": "r²SCAN", "starting_structure": "a calculated one from the Alexandria database"}, "values": {"plasma_frequency_eV": 6.25, "rms_fermi_velocity_1e5_m_per_s": 3.87, "resistivity_times_mean_free_path_1e-16_ohm_m2": 5.31, "lowest_plasma_frequency_eV": 5.66, "highest_plasma_frequency_eV": 6.67, "resistivity_times_mean_free_path_along_best_axis_1e-16_ohm_m2": 4.8, "resistivity_times_mean_free_path_along_worst_axis_1e-16_ohm_m2": 6.45}, "ground_state": {"method": "r²SCAN", "program": "dft", "energy_above_hull_meV_per_atom": 38, "magnetic_order": "none"}, "notes_on_the_results": {"notes": ["The plasma frequency is 6.67 eV at 12° from a, 6.39 along b and 5.66 at 12° from the normal to the ab plane, with a root mean square of 6.25. On their own k-mesh, these sums have 1.45 states per eV and atom at the Fermi level.", "The resistivity times λ is 4.80 × 10⁻¹⁶ Ω m² at 12° from a, 4.95 along b and 6.45 at 12° from the normal to the ab plane, with a harmonic mean of 5.31.", "These figures aren't quite converged: between the two densest k-meshes that were used, the lowest, the middle and the highest plasma frequency differ by 0.20, 0.30 and 0.38 eV, and their root mean square by 5%."]}, "run_times": {"this_property": ["r²SCAN single point with band energies, 22 runs (9 atoms, 360 k-points): from 10 s (bands at 164 k-points) to 43 s (bands at 1,043 k-points) on 16 vCPUs, summing to 7.8 min.", "BoltzTraP2, band interpolation and Boltzmann transport, 3 runs (9 atoms, 11 bands): from 5 s (164 irreducible k-points) to 10 s (1,171 irreducible k-points) on 4 vCPUs (AMD EPYC), summing to 20 s.", "BoltzTraP2, band interpolation and Boltzmann transport, 2 runs (9 atoms, 11 bands): 1.8 min (3,350 irreducible k-points) and 8.2 min (10,432 irreducible k-points) on 32 vCPUs (AMD EPYC).", "Together these used 7.5 vCPU-hours."]}}